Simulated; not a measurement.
{"formula": "MgScVS4", "space_group": "Imma", "property": "electric field gradients and quadrupole couplings", "method": {"name": "r²SCAN", "program": "dft", "known_error": "In our tests on 74 crystals, none a known magnet or with a U, 83 quadrupole couplings lay typically 10% from the measured ones, but small ones can be far off, and in four salts with nearly degenerate d orbitals Fe's Mössbauer splittings were mostly 1.6 to 3 times too large."}, "notes": ["The gradients are for atoms at rest. Vzz is the tensor's principal value of largest size. A coupling is the size of eQVzz/h, for the isotope's tabulated quadrupole moment Q (Stone, IAEA, INDC(NDS)-0833, 2021). A site's number counts its element's sites in the structure's order.", "The remaining notes are on the crystal's structure and ground state.", "r²SCAN can choose the wrong magnetic order, or give one to a crystal that really has none."], "caution": "The crystal's structure or ground state is in some doubt; see the notes after the results.", "structure": {"cell": {"a": 7.425, "b": 7.45, "c": 10.346}, "sites": [["Mg", "4e", 0, 0.25, 0.6261], ["Sc", "4a", 0, 0, 0], ["V", "4c", 0.25, 0.25, 0.25], ["S", "8h", 0, 0.0276, 0.2478], ["S", "8i", 0.2372, 0.25, 0.0132]], "relaxed_in": "r²SCAN", "starting_structure": "a calculated one from the Alexandria database"}, "values": {"sites": {"Mg": {"Vzz_1e21_V_per_m2": -0.38, "asymmetry": 0.25, "isotope": "25Mg", "quadrupole_coupling_size_MHz": 1.85, "highest_NQR_line_MHz": 0.549}, "Sc": {"Vzz_1e21_V_per_m2": 0.45, "asymmetry": 0.45, "isotope": "45Sc", "quadrupole_coupling_size_MHz": 2.38, "highest_NQR_line_MHz": 0.5}, "V": {"Vzz_1e21_V_per_m2": -7.01, "asymmetry": 0.5, "Vzz_axis": "at 81° to its shortest bond (to S)", "isotope": "51V", "quadrupole_coupling_size_MHz": 8.81, "highest_NQR_line_MHz": 1.84}, "S1": {"Vzz_1e21_V_per_m2": -2.45, "asymmetry": 0.26, "isotope": "33S", "quadrupole_coupling_size_MHz": 4.11, "highest_NQR_line_MHz": 2.08}, "S2": {"Vzz_1e21_V_per_m2": 2.63, "asymmetry": 0.29, "isotope": "33S", "quadrupole_coupling_size_MHz": 4.42, "highest_NQR_line_MHz": 2.24}}}, "ground_state": {"method": "r²SCAN", "program": "dft", "energy_above_hull_meV_per_atom": 42, "magnetic_order": "antiferromagnetic"}, "notes_on_the_results": {"notes": ["By Löwdin's projections, V's d orbitals hold 3.54 electrons, and dxy + dx²−y² − (dxz + dyz)/2 − dz² is −0.55, with z along the axis of Vzz. These counts move charge from anions to cations, so they compare only between sites with like neighbours, and to about 0.03 electron. A positive imbalance makes Vzz more positive, but uneven p orbitals, which aren't counted, often outweigh it.", "The gradients are those of the magnetic state, whose order, uneven filling of the orbitals or slight distortion can give a site a gradient or an asymmetry that the structure's symmetry forbids. Where it makes a site's atoms differ, the largest is given. Vzz runs from −0.38 to −0.28 at Mg, from −2.45 to −2.32 at S1 and from +2.54 to +2.63 at S2. An NQR line leaves out the hyperfine field of that order, which would split it.", "The remaining notes are on the crystal's structure and ground state.", "In its magnetic order, a distortion strains the crystal by up to 0.9% and shifts atoms by up to 0.03 Å, which is averaged out in the structure that is given.", "Without a U, the gap in r²SCAN of a compound with moments on an open d shell can be several times too narrow."]}, "run_times": {"this_property": ["r²SCAN single point with electric field gradients (28 atoms, 192 k-points, spin-polarised): 2.0 min on 16 vCPUs (AMD EPYC).", "r²SCAN single point (28 atoms, 192 k-points, spin-polarised): 2.4 min on 16 vCPUs (AMD EPYC).", "Together these used 71 vCPU-minutes."]}}